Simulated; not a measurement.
{"formula": "ZnS", "space_group": "P6_3mc", "property": "relaxed structure and ground state", "method": {"name": "r²SCAN+D3", "program": "dft", "in_general": "The crystal is relaxed with density functional theory in a plane-wave PAW code, using r²SCAN+D3, with spin. That is r²SCAN, a meta-GGA functional, with the D3(BJ) correction for dispersion forces. DFT starts from a learned potential's guess (PET-MAD or PET-OMat) where that lies near the starting structure, and from the starting structure too where the guess goes far. A few collinear magnetic orders are tried wherever a moment survives, and the relaxation keeps the starting symmetry unless such an order lowers it. All this is at 0 K, for perfectly ordered crystals, without zero-point energy, spin–orbit coupling or a Hubbard U. D3 adds an attraction between pairs of atoms, whose strength goes by their elements and their numbers of neighbours. It is used with Becke–Johnson damping and without its three-body term. D4 has one, but its pair terms differ too, since they depend on charges and have other fitted numbers. In the binding between layers, chains or molecules, that difference outweighed the triples in about half of 38 crystals that we compared. For some elements the pairs' strength can change abruptly with the number of neighbours, which put steps of up to 75 meV per atom in the energies of their measured crystals as we scaled the cells. Such steps turned up with Cr, Mn, Fe, Co, Ni, Ge, Mo, Tc, Ru, Pd, In, Sn, W, Re, Tl and Pb, though seldom with some of them."}, "structure": {"cell": {"a": 3.786, "c": 6.214}, "sites": [["Zn", "2b", "1/3", "2/3", 0], ["S", "2b", "1/3", "2/3", 0.3741]], "relaxed_in": "r²SCAN+D3", "starting_structure": "a measured one from the Crystallography Open Database", "before_relaxation": {"space_group": "P6_3mc", "cell": {"a": 3.823, "c": 6.261}, "sites": [["Zn", "2b", "1/3", "2/3", 0], ["S", "2b", "1/3", "2/3", 0.3748]]}}, "values": {"volume_Å3_per_atom": 19.29, "density_g_per_cm3": 4.19, "formation_energy_eV_per_atom": -0.971, "band_gap_eV": 2.85, "least_direct_gap_eV": 2.85, "magnetic_order": "none"}, "measured": ["Measured at an unlisted temperature: a = 3.823 Å and c = 6.261 Å (Kisi and Elcombe, Acta Crystallographica C, 1989; COD 1100044). The relaxed volume is 2.7% smaller. In the measured cell, the relaxed fractional coordinates put every atom within 0.01 Å of its measured place."], "notes_on_the_results": {"notes": ["Relaxed ZnS: space group P6_3mc, 4 atoms in the primitive cell, 19.29 Å³ per atom, 4.19 g/cm³", "Neighbours: Zn has 4 S at 2.32 Å [ZnS₄ tetrahedron]. S has 4 Zn at 2.32 Å. The shortest Zn–Zn distance is 3.79 Å.", "Formation energy: −0.971 eV per atom, from hcp Zn (space group P6_3/mmc) and orthorhombic S₈ (space group Fddd).", "Magnetism: no moments survive from a start with parallel spins.", "Band gap (r²SCAN+D3): 2.85 eV, direct, at Γ."]}, "run_times": {"this_calculation": ["r²SCAN+D3 single point, 2 runs (4 atoms): 8 s (600 k-points) and 15 s (144 k-points, spin-polarised) on 4 vCPUs (Intel Xeon).", "r²SCAN+D3 relaxation (4 atoms, 144 k-points, 4 steps): 16 s on 4 vCPUs (Intel Xeon).", "r²SCAN+D3 single point with band energies, 2 runs (4 atoms, 144 k-points): 6 s (bands at 3 k-points) and 11 s (bands at 88 k-points) on 4 vCPUs (Intel Xeon).", "s-dftd3, D3 dispersion energies at several volumes (4 atoms): 1 s on 4 vCPUs (AMD EPYC).", "Together these used 3.8 vCPU-minutes."]}}